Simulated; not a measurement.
{"formula": "Ba3Zr2O7", "space_group": "I4/mmm", "property": "point defect", "of": {"defect": "O vacancy", "site": ["O", "2b", 0, 0, 0.5]}, "method": {"name": "DD-RSH-CAM supercell at one k-point, with the atoms held where r²SCAN left them after a search in PBEsol, and corrected for its size", "program": "VASP 6.6.1, with our DFT code for the band gap and the permittivities, and pydefect 0.10.1 for the correction", "known_error": "Seven anion vacancies' levels were 0.2 eV from measured ones on average."}, "notes": ["VASP then ran DD-RSH-CAM on three of the defect's structures and on the perfect cell, with the atoms held. Those are the states that were stable in r²SCAN or might become so, and the hybrid hasn't tested any other charge. The valence-band top is the perfect cell's highest level, moved by r²SCAN's step from its k-point to the true top, and the gap of 5.9 eV is DD-RSH-CAM's by our DFT code. DD-RSH-CAM's share of exact exchange falls from 100% at short range to 23% at long range, which is the inverse of the crystal's electronic permittivity, and is half way between at 0.3 Å. Where a band edge is made of d levels whose shell isn't full, DD-RSH-CAM's gap can be far too wide: by 1 to 3 eV in the monoxides from MnO to NiO (Liu et al., 2020, J. Phys.: Condens. Matter 32, 015502). In our tests it is 0.7 eV too wide in TiO₂, whose shell is empty, and in LiCoO₂, whose cobalt has no moment, it is 6.5 eV where HSE06 gives 4.2.", "The remaining notes are on the crystal's structure and ground state.", "The gap in r²SCAN is typically 20 to 30% too narrow, by our tests."], "caution": "Some of these results are doubtful; see the notes after them.", "values": {"host_band_gap_eV": 5.93, "stable_charges": [2, 1, 0], "further_charges_may_be_stable": true, "transition_levels": [{"charges": "+2/+1", "above_valence_band_eV": 4.2, "below_conduction_band_eV": 1.73}, {"charges": "+1/0", "above_valence_band_eV": 5.16, "below_conduction_band_eV": 0.77}]}, "structure": {"cell": {"a": 4.204, "c": 21.853}, "sites": [["Ba", "2a", 0, 0, 0], ["Ba", "4e", 0, 0, 0.186], ["Zr", "4e", 0, 0, 0.4027], ["O", "2b", 0, 0, 0.5], ["O", "4e", 0, 0, 0.307], ["O", "8g", 0, 0.5, 0.0962]], "relaxed_in": "r²SCAN", "starting_structure": "a calculated one from the Materials Project"}, "ground_state": {"method": "r²SCAN", "program": "our DFT code", "energy_above_hull_meV_per_atom": 0, "magnetic_order": "none"}, "notes_on_the_results": {"notes": ["Charges from +2 to 0 were calculated, in a supercell of 108 atoms whose images lie 12.6 Å apart. There, at one mean-value k-point, away from Γ, VASP relaxed eight defect structures with PBEsol, and then, with r²SCAN, the best at each charge that the defect held. A relaxation stops, often at its first step in the second functional, once it is predicted to gain under 4 meV more in the first or 8 meV in the second, and that gain is counted. One that runs out of steps may have up to 50 meV left. The size correction (after Kumagai and Oba) uses a static permittivity of 24 to 45 by axis. Of three sites it is on the one that is lowest at a charge of +2, by 0.20 and 0.48 eV in PBEsol. Its other charges were started only there, and on another site its levels may differ.", "As the Fermi level rises through the gap, the defect's charge goes from +2 to +1, then 0. (+2/+1) lies 4.20 eV above the valence-band top and 1.73 eV below the conduction-band bottom. (+1/0) lies 5.16 eV above the valence-band top and 0.77 eV below the conduction-band bottom. No negative state was found to be stable in the gap.", "Counting from the valence-band top, the study from r²SCAN's energies, in HSE06's gap of 4.7 eV, has (+2/+1) at 3.47 eV; (+1/0) at 4.40 eV. That puts (+2/+1) 1.21 eV and (+1/0) 0.29 eV below HSE06's conduction-band bottom.", "At a charge of +2, its 2 nearest Zr (at first 2.13 Å away) move about 0.2 Å outwards. At a charge of +1, with one unpaired electron and 49% of the atoms' spin on two Zr and two O, its 2 nearest Zr (at first 2.13 Å away) move about 0.1 Å outwards. At a charge of 0, its 2 nearest Zr (at first 2.13 Å away) move about 0.05 Å outwards.", "No run was made at a negative charge, since the search stops where PBEsol shows no level of the defect's own for more electrons, so such a state isn't ruled out."]}, "run_times": {"this_property": ["Our DFT code, r²SCAN DFPT permittivity and Born charges with their ground state (12 atoms, 64 k-points, further k-points of its own for the field's response): 14 s on 16 vCPUs (AMD EPYC).", "Our DFT code, RPA@r²SCAN dielectric matrix at one q-point with its ground state (12 atoms, 9 k-points, 805 empty bands, 150 eV screening cutoff): 15 s on 16 vCPUs (AMD EPYC).", "Our DFT code, DD-RSH-CAM single point (12 atoms, 25 k-points): 19 s on 16 vCPUs (AMD EPYC).", "Our DFT code, DD-RSH-CAM's screened stand-in single point with band energies (12 atoms, 25 k-points, bands at 5 k-points): 39 s on 16 vCPUs (AMD EPYC).", "Our DFT code, r²SCAN single point (12 atoms, 64 k-points): 7 s on 4 vCPUs (Intel Xeon 6975P-C).", "Our DFT code, HSE06 single point with band energies (12 atoms, 25 k-points, bands at 5 k-points): 49 s on 16 vCPUs (AMD EPYC).", "Our DFT code, r²SCAN single point with band energies (12 atoms, 147 k-points, bands at 4 k-points): 11 s on 4 vCPUs (AMD EPYC).", "Our DFT code, r²SCAN DFPT Γ-point phonons, permittivity and Born charges with their ground state (12 atoms, 64 k-points, further k-points of its own for the field's response): 58 s on 4 vCPUs (AMD EPYC).", "pydefect, finite-size charge corrections, 9 runs: 2 to 3 s each on 4 vCPUs, summing to 22 s.", "Its runs, timed or not, include those on the perfect crystal, and the semilocal search for the defect's structures."]}}